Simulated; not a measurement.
{"formula": "Mg2NiGa2", "space_group": "C2/m", "property": "electric field gradients and quadrupole couplings", "method": {"name": "r²SCAN", "program": "our DFT code", "known_error": "In our tests on 74 crystals, 83 quadrupole couplings of various elements lay typically 10% from the measured ones, and within 25% four times in five, though small ones can be far off."}, "notes": ["The gradients are for atoms at rest. Vzz is the tensor's principal value of largest size. A coupling is the size of eQVzz/h, for the isotope's tabulated quadrupole moment Q (Stone, IAEA, INDC(NDS)-0833, 2021). A site's number counts its element's sites in the structure's order.", "The gradient at Ni is less sure than the known error says. In our repeats of gradients over 0.3 × 10²¹ V/m² that passed our other checks, our DFT code's and VASP's sizes differed by over a quarter at 17 of 48 sites of Ni and 12 of 44 of Ir, against 4% of all others."], "caution": "Some of these results are doubtful; see the notes after them.", "structure": {"cell": {"a": 9.63, "b": 4.07, "c": 9.702, "beta": 116.46}, "sites": [["Mg", "4i", -0.0005, 0, 0.1678], ["Mg", "4i", 0.1894, 0, 0.614], ["Ni", "4i", 0.282, 0, 0.1557], ["Ga", "4i", 0.3439, 0, 0.9392], ["Ga", "4i", 0.4798, 0, 0.6194]], "relaxed_in": "r²SCAN", "starting_structure": "a calculated one from the Alexandria database"}, "values": {"sites": {"Mg1": {"Vzz_1e21_V_per_m2": -0.9, "asymmetry": 0.9, "isotope": "25Mg", "quadrupole_coupling_size_MHz": 4.31, "highest_NQR_line_MHz": 1.16}, "Mg2": {"Vzz_1e21_V_per_m2": 0.4, "asymmetry": 0.41, "isotope": "25Mg", "quadrupole_coupling_size_MHz": 1.94, "highest_NQR_line_MHz": 0.564}, "Ni": {"Vzz_1e21_V_per_m2": -1.21, "asymmetry": 0.05, "isotope": "61Ni", "quadrupole_coupling_size_MHz": 4.73, "highest_NQR_line_MHz": 2.36}, "Ga1": {"Vzz_1e21_V_per_m2": -6.69, "asymmetry": 0.44, "Vzz_axis": "along b", "isotope": "69Ga", "quadrupole_coupling_size_MHz": 27.7, "highest_NQR_line_MHz": 14.3}, "Ga2": {"Vzz_1e21_V_per_m2": -5.11, "asymmetry": 1.0, "isotope": "69Ga", "quadrupole_coupling_size_MHz": 21.1, "highest_NQR_line_MHz": 12.2}}}, "ground_state": {"method": "r²SCAN", "program": "our DFT code", "energy_above_hull_meV_per_atom": 48, "magnetic_order": "none"}, "notes_on_the_results": {"notes": ["By Löwdin's projections, Ga1's p orbital along the axis of Vzz holds 1.04 electrons, and the two across it 0.91 each on average; Ga2's p orbital along the axis of Vzz holds 1.08 electrons, and the two across it 1.02 each on average. These counts move charge from anions to cations, so they compare only between sites with like neighbours, and to about 0.03 electron. In our tests an imbalance of under 0.2 electron followed the gradient poorly.", "At Mg1, Mg2 and Ni, a coarser mesh of k-points may change the gradient by up to a quarter, or by 0.04 × 10²¹ V/m² where it is small.", "Where the asymmetry is near 1, Vzz's sign and axis say little."]}, "run_times": {"this_property": ["Our DFT code, r²SCAN single point with electric field gradients, 2 runs (10 atoms): 20 s (1,200 k-points) and 39 s (2,400 k-points) on 16 vCPUs (AMD EPYC).", "Our DFT code, r²SCAN single point (10 atoms, 540 k-points): 18 s on 16 vCPUs (AMD EPYC).", "Together these used 21 vCPU-minutes."]}}